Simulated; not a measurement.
{"material": "P6/mmm YGa₂(0001) on C2/m NbSb₂(20-1)", "family": "joints between two conductors", "design": {"substrate": "NbSb2", "film": "YGa2", "fit": 1}, "method": "One abrupt interface between two stoichiometric slabs in vacuum, at 0 K, with the film strained to the substrate. Indices are on the axes of each space group's standard setting. Each crystal was relaxed beforehand in r²SCAN+rVV10 in VASP. The learned potential PET-MAD ranked its faces and endings, and with D3 chose the arrangement, and but for magnetic metals and some other magnets set the film's thinning and inner displacements and each slab's far face, which DFT holds as they are. r²SCAN+rVV10 in our DFT code (PAW, 480 eV, dipole correction) relaxed up to 6 Å on each side of the interface, and the same atoms of each slab alone, for up to three pairs of endings. The values are those of the pair with the highest work of separation less the cost of its two cuts, which is the potential's less what the bare slabs gain in DFT.", "check_against_measurements": {"summary": "The works were compared with published values for 30 pairs. The 6 pairs of solid elements, whose values rest on estimated surface energies, were 0.27 J/m² off (root mean square), but the 24 of a metal on a carbide, nitride or boride, mostly measured as liquid drops and then raised by 28% (the median by which the solid metals' calculated surface energies exceed their liquids' measured surface tensions), were 1.3 J/m² too high on average, and their differences hardly beat predicting none (1.15 against 1.26 J/m²). The work functions of 41 faces, nearly all of elements, were 0.31 eV off, and 0.11 eV too low on average. Works between other compounds, and the distance, are unchecked. About a fifth of the library was added after this comparison: most of its magnets, ordered alloys and semimetals, every crystal of over 24 atoms, and those with Pr, Nd or a noble gas.", "properties": {"work of separation": {"bar": "missed, with an error in a change of 1.18 J/m², against a bar of 0.45 and 1.44 for predicting no change", "least_change_taken_as_resolved": "1.45 J/m²"}, "contact potential": {"bar": "missed, with an error in a change of 0.41 eV, against a bar of 0.30 and 0.82 for predicting no change", "least_change_taken_as_resolved": "0.45 eV"}}}, "warnings": ["Nothing tests how far the two crystals would react in time, or whether this interface could be grown. Other faces, endings or oxygen contents can give very different values."], "caution": "Some of these results are doubtful; see the notes after them.", "substrate": {"formula": "NbSb2", "space_group": "C2/m", "lattice_lengths_A": [10.262, 3.658, 8.371], "face": "(20-1)", "cells_in_the_ending": 1, "outer_planes_before_relaxing": "Sb, Sb at 0.3 Å, Nb at 1.0 Å, Nb at 2.1 Å", "on_the_relaxed_bare_face": "each element's outermost atom lies at a depth of 0.0 Å for Sb and 1.0 Å for Nb", "bare_work_function_eV": 4.83}, "film": {"formula": "YGa2", "space_group": "P6/mmm", "lattice_lengths_A": [4.164, 4.164, 4.111], "face": "(0001)", "cells_in_the_ending": 1, "outer_planes_before_relaxing": "Y, Ga₂ at 2.1 Å", "on_the_relaxed_bare_face": "each element's outermost atom lies at a depth of 0.0 Å for Y and 1.7 Å for Ga", "note": "The lattice lengths are the unstrained crystal's, and the bare levels the strained film's.", "bare_work_function_eV": 3.53}, "fit": "7 cells of YGa₂(0001) on 4 of NbSb₂(20-1), with [1-100] along [010], in 106.9 Å² and 135 atoms; the film is strained by +1.4% and +0.2% in the plane and −0.9% along its normal", "values": {"work_of_separation_J_per_m2": 2.47, "shortest_distance_across_A": 2.85, "contact_potential_eV": -1.3}, "standard_errors": {}, "definitions": {"work_of_separation_J_per_m2": "The energy to part the interface into two relaxed slabs, with the film still strained.", "shortest_distance_across_A": "The shortest distance between an atom of the substrate and one of the film.", "contact_potential_eV": "The film's work function less the substrate's, on the bare faces that join."}, "search": ["the learned potential PET-MAD, with D3's dispersion, relaxed 32 placings of 2 pairs of endings, and has a work of separation of 2.61 J/m² for this one", "NbSb₂ ends, before relaxing and in one cell of its face, in Sb, Sb at 0.3 Å, Nb at 1.0 Å, Nb at 2.1 Å", "YGa₂ ends, before relaxing and in one cell of its face, in Y, Ga₂ at 2.1 Å"], "other_endings": ["in the same DFT with YGa₂ ending in Ga₂, Y at 2.1 Å, which ranks 0.98 J/m² behind: contact potential −0.58 eV and work of separation 1.49 J/m², with a bare work function of 4.26 eV for YGa₂ and Ga–Sb nearest across (its joined cell's furthest atom, of Ga, moved 0.81 Å)"], "bonding": "shortest distance across 2.85 Å (Y–Sb, the film's atom first); contacts within 1.17 times their covalent radii and 0.7 Å of both atoms' shortest: Y–Sb 15.0 per nm² at 2.85–3.56 Å, Y–Nb 2.8 per nm² at 3.37–3.58 Å", "structure": {"cell_A": [[7.316, 0.0, 0.0], [-3.658, 14.609, 0.0], [0.0, 0.0, 38.4]], "symbols": "Sb Sb Nb Nb Sb Sb Sb Sb Nb Nb Sb Sb Sb Sb Nb Nb Sb Sb Sb Sb Nb Nb Sb Sb Sb Sb Nb Nb Sb Sb Sb Sb Nb Nb Sb Sb Sb Sb Nb Nb Sb Sb Sb Sb Nb Nb Sb Sb Sb Sb Nb Nb Sb Sb Sb Sb Nb Nb Sb Sb Sb Sb Nb Nb Sb Sb Sb Sb Nb Nb Sb Sb Ga Ga Y Ga Ga Y Ga Ga Y Ga Ga Y Ga Ga Y Ga Ga Y Ga Ga Y Ga Ga Y Ga Ga Y Ga Ga Y Ga Ga Y Ga Ga Y Ga Ga Y Ga Ga Y Ga Ga Y Ga Ga Y Ga Ga Y Ga Ga Y Ga Ga Y Ga Ga Y Ga Ga Y", "substrate_atoms": 72, "positions_from_the_learned_potential_A": [[-0.01, 6.52, 6.55], [-0.0, 2.41, 6.8], [1.82, 4.52, 7.62], [-0.0, 0.12, 8.72], [1.82, 2.21, 9.27], [-0.0, 5.36, 9.65], [1.83, 7.26, 11.63], [1.83, 3.1, 11.95], [-0.0, 5.18, 12.58], [1.83, 0.81, 13.74], [0.0, 2.89, 14.37], [1.83, 6.04, 14.69], [1.9, 0.64, 16.63], [0.02, 3.75, 17.0], [1.75, 5.82, 17.64], [0.09, 1.46, 18.6], [1.87, 3.46, 19.75], [-0.15, 7.01, 19.82], [-1.83, 13.83, 6.55], [-1.83, 9.72, 6.8], [-0.01, 11.83, 7.62], [-1.83, 7.43, 8.72], [-0.01, 9.52, 9.27], [-1.83, 12.66, 9.65], [-0.0, 14.56, 11.63], [-0.0, 10.4, 11.95], [-1.83, 12.49, 12.58], [0.0, 8.11, 13.74], [-1.83, 10.2, 14.37], [-0.0, 13.34, 14.69], [-0.05, 7.92, 16.63], [-1.91, 11.07, 17.07], [0.02, 13.17, 17.61], [-1.94, 8.76, 18.71], [-0.11, 10.96, 19.49], [-1.82, 14.06, 19.75], [3.65, 6.52, 6.55], [3.65, 2.41, 6.8], [5.48, 4.52, 7.62], [3.65, 0.12, 8.72], [5.48, 2.21, 9.27], [3.65, 5.36, 9.65], [5.49, 7.26, 11.63], [5.49, 3.1, 11.95], [3.66, 5.18, 12.58], [5.49, 0.81, 13.74], [3.66, 2.89, 14.37], [5.49, 6.04, 14.69], [5.5, 0.63, 16.63], [3.67, 3.75, 17.07], [5.52, 5.82, 17.62], [3.71, 1.45, 18.78], [5.66, 3.47, 19.56], [3.59, 6.46, 19.61], [1.82, 13.83, 6.55], [1.82, 9.72, 6.8], [3.65, 11.83, 7.62], [1.82, 7.43, 8.72], [3.65, 9.52, 9.27], [1.82, 12.66, 9.65], [3.66, 14.56, 11.63], [3.66, 10.4, 11.95], [1.83, 12.49, 12.58], [3.66, 8.11, 13.74], [1.83, 10.2, 14.37], [3.66, 13.34, 14.69], [3.63, 7.88, 16.64], [1.89, 11.07, 17.09], [3.71, 13.22, 17.56], [1.78, 8.69, 18.65], [3.42, 10.16, 20.2], [2.06, 14.04, 19.66], [-0.53, 3.53, 31.84], [5.56, 5.62, 31.85], [4.35, 3.53, 30.06], [-0.52, 3.53, 28.02], [5.57, 5.62, 28.04], [4.38, 3.5, 26.05], [-0.56, 3.51, 24.08], [5.59, 5.62, 23.83], [4.13, 3.57, 22.06], [-0.53, 7.7, 31.84], [-1.75, 9.79, 31.85], [4.35, 7.7, 30.06], [-0.52, 7.71, 28.02], [-1.75, 9.79, 28.04], [4.37, 7.71, 26.03], [-0.49, 7.7, 24.19], [-1.72, 9.81, 23.84], [4.44, 7.78, 22.05], [3.13, 5.62, 31.84], [1.9, 7.7, 31.85], [0.69, 5.62, 30.06], [3.13, 5.62, 28.02], [1.91, 7.71, 28.04], [0.68, 5.62, 26.05], [3.16, 5.61, 24.2], [1.94, 7.68, 23.84], [0.87, 5.44, 22.05], [-0.53, 11.88, 31.84], [-1.75, 13.96, 31.85], [-2.97, 11.88, 30.06], [-0.52, 11.88, 28.02], [-1.75, 13.97, 28.04], [4.33, 11.87, 26.03], [-0.52, 11.88, 24.15], [-1.8, 13.98, 24.08], [-2.88, 12.1, 22.02], [3.13, 9.79, 31.84], [1.9, 11.88, 31.85], [0.69, 9.79, 30.06], [3.13, 9.79, 28.02], [1.91, 11.88, 28.04], [0.71, 9.8, 26.02], [3.15, 9.8, 24.2], [1.9, 11.86, 23.78], [0.77, 9.61, 21.94], [3.13, 1.44, 31.84], [1.9, 3.53, 31.85], [0.69, 1.44, 30.06], [3.13, 1.44, 28.02], [1.91, 3.53, 28.04], [0.65, 1.44, 26.04], [3.1, 1.44, 24.04], [1.88, 3.51, 24.09], [0.68, 1.49, 21.9], [3.13, 13.96, 31.84], [5.56, 1.44, 31.85], [0.69, 13.97, 30.06], [3.13, 13.97, 28.02], [5.57, 1.44, 28.04], [0.71, 13.97, 26.04], [3.08, 13.98, 24.08], [5.53, 1.44, 23.8], [0.44, 13.91, 22.03]], "relaxed_positions_A": [[-0.01, 6.52, 6.55], [-0.0, 2.41, 6.8], [1.82, 4.52, 7.62], [-0.0, 0.12, 8.72], [1.82, 2.21, 9.27], [-0.0, 5.36, 9.65], [1.83, 7.26, 11.63], [1.83, 3.1, 11.95], [0.0, 5.18, 12.58], [1.83, 0.81, 13.74], [0.0, 2.89, 14.37], [1.83, 6.04, 14.69], [1.9, 0.6, 16.64], [-0.0, 3.76, 17.04], [1.74, 5.82, 17.69], [0.11, 1.44, 18.62], [1.87, 3.42, 19.77], [-0.19, 7.0, 19.85], [-1.83, 13.83, 6.55], [-1.83, 9.72, 6.8], [-0.01, 11.83, 7.62], [-1.83, 7.43, 8.72], [-0.01, 9.52, 9.27], [-1.83, 12.66, 9.65], [0.0, 14.56, 11.63], [0.0, 10.4, 11.95], [-1.83, 12.49, 12.58], [0.0, 8.11, 13.74], [-1.83, 10.2, 14.37], [0.0, 13.34, 14.69], [-0.05, 7.9, 16.65], [-1.86, 11.08, 17.08], [0.04, 13.16, 17.67], [-1.96, 8.79, 18.75], [-0.15, 10.96, 19.59], [-1.8, 14.05, 19.78], [3.65, 6.52, 6.55], [3.65, 2.41, 6.8], [5.48, 4.52, 7.62], [3.65, 0.12, 8.72], [5.48, 2.21, 9.27], [3.65, 5.36, 9.65], [5.49, 7.26, 11.63], [5.49, 3.1, 11.95], [3.66, 5.18, 12.58], [5.49, 0.81, 13.74], [3.66, 2.89, 14.37], [5.49, 6.04, 14.69], [5.5, 0.6, 16.65], [3.67, 3.75, 17.11], [5.49, 5.84, 17.66], [3.72, 1.44, 18.79], [5.67, 3.44, 19.59], [3.54, 6.52, 19.67], [1.82, 13.83, 6.55], [1.82, 9.72, 6.8], [3.65, 11.83, 7.62], [1.82, 7.43, 8.72], [3.65, 9.52, 9.27], [1.82, 12.66, 9.65], [3.66, 14.56, 11.63], [3.66, 10.4, 11.95], [1.83, 12.49, 12.58], [3.66, 8.11, 13.74], [1.83, 10.2, 14.37], [3.66, 13.34, 14.69], [3.61, 7.87, 16.67], [1.85, 11.06, 17.11], [3.69, 13.18, 17.65], [1.75, 8.71, 18.71], [3.41, 10.27, 20.11], [2.08, 14.1, 19.72], [-0.51, 3.5, 31.91], [5.58, 5.59, 31.91], [4.37, 3.5, 30.13], [-0.5, 3.51, 28.09], [5.59, 5.59, 28.11], [4.37, 3.48, 26.11], [-0.54, 3.5, 24.17], [5.62, 5.6, 23.79], [4.16, 3.52, 22.1], [-0.51, 7.68, 31.91], [-1.73, 9.76, 31.91], [4.37, 7.68, 30.13], [-0.5, 7.68, 28.09], [-1.73, 9.77, 28.11], [4.39, 7.68, 26.11], [-0.47, 7.67, 24.25], [-1.68, 9.79, 23.96], [4.47, 7.83, 22.09], [3.15, 5.59, 31.91], [1.92, 7.68, 31.91], [0.71, 5.59, 30.13], [3.16, 5.59, 28.09], [1.93, 7.68, 28.11], [0.72, 5.59, 26.11], [3.19, 5.59, 24.27], [1.97, 7.65, 23.9], [0.92, 5.44, 22.05], [-0.51, 11.85, 31.91], [-1.73, 13.94, 31.91], [-2.94, 11.85, 30.13], [-0.5, 11.85, 28.09], [-1.73, 13.94, 28.11], [4.37, 11.85, 26.12], [-0.49, 11.85, 24.23], [-1.78, 13.95, 24.11], [-2.82, 12.0, 22.1], [3.15, 9.76, 31.91], [1.92, 11.85, 31.91], [0.71, 9.77, 30.13], [3.16, 9.77, 28.09], [1.93, 11.85, 28.11], [0.73, 9.77, 26.1], [3.17, 9.77, 24.23], [1.93, 11.84, 23.82], [0.79, 9.58, 21.99], [3.15, 1.42, 31.91], [1.92, 3.5, 31.91], [0.71, 1.42, 30.13], [3.16, 1.42, 28.09], [1.93, 3.5, 28.11], [0.7, 1.42, 26.12], [3.13, 1.41, 24.09], [1.9, 3.49, 24.08], [0.71, 1.44, 21.94], [3.15, 13.94, 31.91], [5.58, 1.42, 31.91], [0.71, 13.94, 30.13], [3.16, 13.94, 28.09], [5.59, 1.42, 28.11], [0.7, 13.96, 26.11], [3.09, 13.94, 24.21], [5.57, 1.41, 23.82], [0.44, 13.88, 22.08]], "largest_force_eV_per_A": 0.034}, "notes_on_the_results": {"warnings": ["NbSb₂ has few states at its Fermi level, which its faces, strain or doping can therefore move, and it's calculated without spin–orbit coupling."]}, "run_times": ["structure search with the learned potential PET-MAD and D3 (135 atoms): 199 s on 16 vCPUs (AMD EPYC).", "r²SCAN+rVV10 relaxation of a slab in our DFT code, 2 runs (72 to 135 atoms): 94 to 465 s each on 16 vCPUs (AMD EPYC).", "r²SCAN+rVV10 single point of a slab in our DFT code (135 atoms): 552 s on 60 vCPUs (Intel Xeon).", "r²SCAN+rVV10 single point of a slab in our DFT code (72 atoms): 160 s on 16 vCPUs (AMD EPYC).", "r²SCAN+rVV10 relaxation of a slab in our DFT code, 3 runs (63 to 135 atoms): 297 to 3,265 s each on 16 vCPUs (AMD EPYC).", "r²SCAN+rVV10 single point of a slab in our DFT code, 2 runs (63 atoms): 682 to 1,098 s each on 16 vCPUs (AMD EPYC).", "r²SCAN+rVV10 single point of a slab in our DFT code (135 atoms): 3,099 s on 60 vCPUs (Intel Xeon)."]}